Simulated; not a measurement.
{"material": "amorphous Sn₇₁Ge₁₅Ga₁₄ oxide", "nominal_atomic_percent": {"Ga": 4.78, "Ge": 5.12, "O": 65.87, "Sn": 24.23}, "how_its_cells_were_made": "The learned potential PET-MAD-S 1.6 cooled 6 melts of about 99 atoms (starting temperature 3300 to 3700 K) at 72 to 82 K/ps, with its pressure corrected to DFT's, to 45% of their starting temperature, and then to 300 K in a few ps. VASP, in r²SCAN+rVV10 without spin, then relaxed each glass's atoms and volume at 0 K. Springs kept the hot anions from pairing. So fast a quench leaves more disorder than a real glass has, and the composition may really crystallise or unmix.", "cell": "Number 4 of 6. One cell's values scatter about the glass's.", "atoms_in_the_cell": {"Ga": 4, "Ge": 5, "O": 64, "Sn": 24}, "structure": {"method": "A learned potential's quench, last relaxed in r²SCAN+rVV10 by our DFT code.", "cubic_cell_side_angstrom": 10.681, "positions_angstrom": {"Ga": [[7.84, 9.57, 7.74], [1.74, 0.63, 0.61], [2.42, 5.46, 7.1], [8.38, 3.68, 1.3]], "Ge": [[1.9, 9.13, 2.77], [6.88, 3.2, 6.87], [10.13, 1.63, 9.84], [0.57, 6.34, 2.35], [8.29, 6.15, 3.39]], "O": [[0.64, 2.0, 0.35], [4.25, 5.82, 3.51], [0.17, 8.74, 5.36], [9.34, 0.03, 10.13], [0.52, 6.89, 0.4], [3.93, 3.69, 4.78], [0.6, 6.11, 6.86], [6.01, 0.44, 10.37], [3.24, 6.86, 6.18], [2.13, 9.1, 7.43], [9.69, 5.59, 2.44], [9.22, 10.47, 6.83], [4.55, 3.6, 2.22], [0.14, 1.61, 8.26], [1.29, 0.09, 2.42], [6.53, 4.55, 5.8], [7.87, 1.87, 6.38], [8.59, 8.06, 3.63], [8.2, 6.27, 8.38], [3.48, 0.83, 0.1], [9.42, 3.86, 7.09], [5.01, 0.44, 2.15], [7.53, 4.47, 3.11], [8.02, 8.28, 6.46], [3.84, 0.98, 5.09], [1.31, 9.86, 10.32], [10.0, 8.32, 8.61], [7.0, 2.41, 1.46], [2.6, 8.97, 4.35], [3.36, 4.44, 10.3], [2.92, 8.65, 1.45], [6.26, 10.63, 7.5], [8.76, 8.26, 0.58], [6.91, 4.01, 8.41], [5.65, 5.96, 10.45], [5.36, 2.23, 6.86], [5.49, 6.69, 7.8], [7.13, 6.76, 2.13], [8.85, 5.88, 5.12], [2.55, 6.68, 8.67], [4.27, 9.41, 9.31], [1.91, 5.38, 1.65], [6.35, 2.11, 4.22], [0.38, 4.6, 9.31], [4.92, 8.77, 3.25], [7.26, 8.75, 9.23], [1.67, 3.88, 6.28], [6.14, 8.64, 0.84], [9.45, 0.49, 4.08], [9.38, 2.4, 2.32], [5.06, 2.62, 9.71], [1.13, 5.5, 4.01], [4.47, 9.2, 6.16], [1.07, 0.98, 5.49], [1.88, 2.68, 2.89], [6.29, 6.98, 4.84], [7.8, 10.31, 2.04], [8.39, 5.15, 0.15], [10.14, 2.93, 4.86], [3.15, 1.04, 7.61], [7.09, 10.19, 4.51], [3.84, 4.3, 7.56], [8.86, 2.82, 10.05], [0.52, 8.07, 2.69]], "Sn": [[5.77, 0.56, 5.59], [7.15, 6.46, 6.6], [4.78, 0.74, 8.78], [4.35, 7.53, 4.65], [0.35, 1.69, 3.5], [4.45, 9.72, 0.79], [7.59, 10.0, 0.09], [9.03, 9.41, 5.05], [6.81, 8.64, 2.87], [3.96, 8.03, 7.85], [9.11, 4.57, 8.97], [9.9, 1.74, 6.54], [2.8, 4.38, 3.19], [0.48, 8.04, 7.13], [10.52, 8.67, 10.46], [3.33, 2.69, 6.38], [5.7, 4.17, 3.87], [2.58, 10.33, 5.9], [5.05, 2.07, 1.01], [5.0, 4.63, 9.17], [10.55, 4.78, 5.54], [7.79, 1.33, 3.07], [7.34, 6.9, 10.56], [1.8, 5.55, 10.25]]}}, "density": {"method": "The volume that VASP's r²SCAN+rVV10 gave after the learned potential's quench.", "known_error": "It was 4% from the measured density (root mean square) in 45 oxide glasses and dense films.", "g_per_cm3": 6.15}, "thermal_conductivity": {"method": "Calculated by the harmonic theory of Allen and Feldman, in r²SCAN+rVV10 without spin, by our plane-wave PAW DFT code. That relaxed the cell's atoms again at its volume, to 0.003 eV/Å, and found its force constants by perturbation theory, at 500 eV and Γ. They were interpolated to 4×4×4 wavevectors, with the long-ranged forces of the Born charges. A mode's diffusivity sums its couplings to the others by the heat flux, and we gave that sum's delta function a Gaussian's standard deviation of 1.1 meV, which is four spacings of the lower half of the modes. The modes have Bose–Einstein statistics, and the structure is frozen at every temperature. Anharmonicity, the long free paths of sound waves, any electrons' heat and a film's interfaces are left out.", "known_error": "It usually reads low, and it failed its check on films. For about 55 bulk oxide glasses at room temperature, it gave a median 0.8 of the measured value, and 0.65 to 1.1 for eight in ten. About a quarter of those were measured as diffusivities, which we multiplied by our own heat capacities. For 19 oxide and nitride films the median was 0.8 too, but that range was 0.5 to 1.6, and it predicted the changes between one laboratory's films no better than assuming none. In–Zn and In–Ga–Zn oxides read 0.45 to 0.75, and no oxide of Hf or Zr could be checked. Other temperatures are nearly unchecked, and the cold values can be much lower still, as Si₃N₄'s was at 100 K.", "cautions": ["Some of these results are doubtful; see the notes after them."], "at_300_k_w_per_m_k": 0.779, "along_x_y_and_z_at_300_k_w_per_m_k": [0.777, 0.814, 0.748], "by_temperature_w_per_m_k": {"100 K": 0.438, "150 K": 0.577, "200 K": 0.67, "250 K": 0.734, "300 K": 0.779, "400 K": 0.835, "500 K": 0.866, "600 K": 0.885}, "notes_on_the_results": {"cautions": ["In this cell, some interpolated modes away from Γ are imaginary, and are left out."]}}, "dielectric_response": {"method": "Perturbation theory in r²SCAN+rVV10 by our DFT code, on a shifted 2×2×2 mesh, with the ions' part from the harmonic modes at Γ. One soft mode can dominate that part in a cell.", "known_error": "These weren't themselves checked against measurements. In 356 oxide cells both constants were a median 2% above those of a method in VASP, whose static constant erred by about 25% against measured oxides. That one was 1.6 to 1.8 times too high for five of nine films with much La or Zr, and only 0.4 to 0.6 of the four highest measured constants, those of Nb₂O₅, SrTa₂O₆, LaLuO₃ and a bismuth borate.", "electronic_dielectric_constant": 4.12, "static_dielectric_constant": 21.6, "mean_born_charges_e": {"Ga": 3.08, "Ge": 3.63, "O": -2.03, "Sn": 4.15}}, "run_times": ["r²SCAN+rVV10 relaxation, perturbation theory with a field and Allen–Feldman sums in our DFT code (97 atoms): 561 s on 16 vCPUs (AMD EPYC)."]}